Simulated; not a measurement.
{"formula": "VPdPtAu", "space_group": "P4mm", "property": "orbital make-up of the electronic states", "method": {"name": "r²SCAN, with Löwdin's projections of the states", "program": "our DFT code", "known_error": "In our tests on 61 crystals, our DFT code and VASP agreed within 0.05 eV on a centre and 1 point on a share nine times in ten, but another choice of orbitals often changes a share by 10 to 60% of itself, and typically moves a centre by 0.1 eV, or by 0.3 for an early metal's d and 0.7 for a metal's p."}, "notes": ["Our DFT code projects the states on free atoms' orbitals, made orthogonal by Löwdin's method, and our own script averages over energy, so counts and shares are approximate.", "A shell's centre is the mean energy of the middle 80% of its filled states, over all its element's atoms, and its marks are the means around their 10% and 90% points. Its count includes its share of the bonds, so a formally empty shell has one too.", "Energies are from the Fermi level, and states are counted down to −12 eV, or −17 for V 3d. A shell may have gaps between its marks, so its centre is a mean and needn't be a level. Weight in a distant band can pull a mark far out, and the centre too.", "Densities of states are of both spins, and are converged to about 5%, except beside narrow peaks and in dips. Those at the Fermi level are averaged over about 0.1 eV, so beside a steep edge they take in its tail.", "The rest of the states lies in shells that aren't named, such as most elements' outer s, or in no orbital, as between the atoms. Most metals' empty p shells aren't projected on, so their neighbours' counts and shares take in part of that weight.", "These states are calculated without spin–orbit coupling, which would split Au 5d and Pt 5d.", "The remaining notes are on the crystal's structure and ground state.", "r²SCAN can give a metal moments that are too large, or that the real one lacks, and can choose the wrong order."], "caution": "The crystal's structure or ground state is in some doubt; see the notes after the results.", "values": {"filled_shells": {"V 3d": {"electrons_per_atom": 3.8, "centre_eV": -1.97, "lower_mark_eV": -4.7, "upper_mark_eV": -0.2}, "Pd 4d": {"electrons_per_atom": 9.3, "centre_eV": -3.13, "lower_mark_eV": -5.0, "upper_mark_eV": -1.4}, "Pt 5d": {"electrons_per_atom": 9.0, "centre_eV": -3.64, "lower_mark_eV": -5.8, "upper_mark_eV": -1.4}, "Au 5d": {"electrons_per_atom": 9.7, "centre_eV": -4.26, "lower_mark_eV": -6.2, "upper_mark_eV": -2.0}}, "states_at_the_fermi_level_per_eV_per_atom": 0.8, "mean_states_per_eV_per_atom_in_ranges_from_the_fermi_level": {"−1.5 to 0 eV": 0.81, "−0.3 to 0 eV": 0.84, "0 to 0.3 eV": 0.7, "0 to 1.5 eV": 0.66}, "shares_at_the_fermi_level_percent": {"V 3d": 49, "Pt 5d": 16, "Pd 4d": 13, "Au 5d": 5, "the rest": 17}, "states_at_the_fermi_level_per_eV_per_atom_of_its_element": {"V 3d": 1.55, "Pd 4d": 0.42, "Pt 5d": 0.52, "Au 5d": 0.17}}, "structure": {"cell": {"a": 2.781, "c": 7.95}, "sites": [["V", "1a", 0, 0, 0], ["Pd", "1b", 0.5, 0.5, 0.2306], ["Pt", "1b", 0.5, 0.5, 0.7774], ["Au", "1a", 0, 0, 0.4992]], "relaxed_in": "r²SCAN", "starting_structure": "a calculated one from the Alexandria database"}, "ground_state": {"method": "r²SCAN", "program": "our DFT code", "energy_above_hull_meV_per_atom": 73, "magnetic_order": "antiferromagnetic"}, "notes_on_the_results": {"notes": ["Within 1.5 eV of the Fermi level the density of states, per eV and atom and averaged over about 0.1 eV, is highest (1.04) at the lower end of that range. Within 1.5 eV of the Fermi level it is lowest (0.36) at +0.50 eV.", "The remaining notes are on the crystal's structure and ground state.", "In its magnetic order, a distortion strains the crystal by up to 0.6%, which is averaged out in the structure that is given."]}, "run_times": {"this_property": ["Our DFT code, r²SCAN single point with density of states (8 atoms, 637 k-points, 3,887-point k-mesh for the density of states, spin-polarised): 2.0 min on 16 vCPUs (AMD EPYC)."]}}